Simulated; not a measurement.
{"formula": "Ga23O27N5", "space_group": "P1", "property": "electric field gradients and quadrupole couplings", "method": {"name": "r²SCAN", "program": "dft", "known_error": "In our tests on 74 crystals, 83 quadrupole couplings of various elements lay typically 10% from the measured ones, and within 25% four times in five, though small ones can be far off."}, "notes": ["The gradients are for atoms at rest. Vzz is the tensor's principal value of largest size. A coupling is the size of eQVzz/h, for the isotope's tabulated quadrupole moment Q (Stone, IAEA, INDC(NDS)-0833, 2021). A site's number counts its element's sites in the structure's order.", "The remaining notes are on the crystal's structure and ground state.", "The gap in r²SCAN is typically 20 to 30% too narrow, by our tests."], "caution": "Some of these results are doubtful; see the notes after them.", "values": {"sites": {"Ga1": {"Vzz_1e21_V_per_m2": -8.76, "asymmetry": 0.83, "Vzz_axis": "at 34° to its shortest bond (to O)", "isotope": "69Ga", "quadrupole_coupling_size_MHz": 36.2, "highest_NQR_line_MHz": 20.1}, "Ga2": {"Vzz_1e21_V_per_m2": 1.84, "asymmetry": 0.51, "Vzz_axis": "at 77° to its shortest bond (to O)", "isotope": "69Ga", "quadrupole_coupling_size_MHz": 7.61, "highest_NQR_line_MHz": 3.97}, "Ga3": {"Vzz_1e21_V_per_m2": 8.86, "asymmetry": 0.6, "Vzz_axis": "towards a neighbouring O", "isotope": "69Ga", "quadrupole_coupling_size_MHz": 36.6, "highest_NQR_line_MHz": 19.4}, "Ga4": {"Vzz_1e21_V_per_m2": 6.99, "asymmetry": 0.67, "Vzz_axis": "towards a neighbouring O", "isotope": "69Ga", "quadrupole_coupling_size_MHz": 28.9, "highest_NQR_line_MHz": 15.5}, "Ga5": {"Vzz_1e21_V_per_m2": -5.6, "asymmetry": 0.47, "Vzz_axis": "at 38° to its shortest bond (to O)", "isotope": "69Ga", "quadrupole_coupling_size_MHz": 23.1, "highest_NQR_line_MHz": 12.0}, "Ga6": {"Vzz_1e21_V_per_m2": -9.76, "asymmetry": 0.1, "Vzz_axis": "towards a neighbouring N", "isotope": "69Ga", "quadrupole_coupling_size_MHz": 40.4, "highest_NQR_line_MHz": 20.2}, "Ga7": {"Vzz_1e21_V_per_m2": -8.61, "asymmetry": 0.04, "Vzz_axis": "along its bonds to N and O", "isotope": "69Ga", "quadrupole_coupling_size_MHz": 35.6, "highest_NQR_line_MHz": 17.8}, "Ga8": {"Vzz_1e21_V_per_m2": -4.12, "asymmetry": 0.79, "Vzz_axis": "at 19° to its shortest bond (to O)", "isotope": "69Ga", "quadrupole_coupling_size_MHz": 17.1, "highest_NQR_line_MHz": 9.38}, "Ga9": {"Vzz_1e21_V_per_m2": -11.5, "asymmetry": 0.7, "Vzz_axis": "at 32° to its shortest bond (to N)", "isotope": "69Ga", "quadrupole_coupling_size_MHz": 47.4, "highest_NQR_line_MHz": 25.6}, "Ga10": {"Vzz_1e21_V_per_m2": -10.9, "asymmetry": 0.7, "Vzz_axis": "towards a neighbouring O", "isotope": "69Ga", "quadrupole_coupling_size_MHz": 45.2, "highest_NQR_line_MHz": 24.4}, "Ga11": {"Vzz_1e21_V_per_m2": -5.96, "asymmetry": 0.14, "Vzz_axis": "towards a neighbouring O", "isotope": "69Ga", "quadrupole_coupling_size_MHz": 24.7, "highest_NQR_line_MHz": 12.4}, "Ga12": {"Vzz_1e21_V_per_m2": -7.17, "asymmetry": 0.32, "Vzz_axis": "along its bonds to N and O", "isotope": "69Ga", "quadrupole_coupling_size_MHz": 29.7, "highest_NQR_line_MHz": 15.1}, "Ga13": {"Vzz_1e21_V_per_m2": -8.12, "asymmetry": 0.16, "Vzz_axis": "along its bonds to N and O", "isotope": "69Ga", "quadrupole_coupling_size_MHz": 33.6, "highest_NQR_line_MHz": 16.9}, "Ga14": {"Vzz_1e21_V_per_m2": -8.16, "asymmetry": 0.34, "Vzz_axis": "along its bonds to N and O", "isotope": "69Ga", "quadrupole_coupling_size_MHz": 33.8, "highest_NQR_line_MHz": 17.2}, "Ga15": {"Vzz_1e21_V_per_m2": -8.6, "asymmetry": 0.17, "Vzz_axis": "towards a neighbouring N", "isotope": "69Ga", "quadrupole_coupling_size_MHz": 35.6, "highest_NQR_line_MHz": 17.9}, "Ga16": {"Vzz_1e21_V_per_m2": 7.33, "asymmetry": 0.76, "Vzz_axis": "towards a neighbouring O", "isotope": "69Ga", "quadrupole_coupling_size_MHz": 30.3, "highest_NQR_line_MHz": 16.5}, "Ga17": {"Vzz_1e21_V_per_m2": 8.64, "asymmetry": 0.07, "Vzz_axis": "towards a neighbouring O", "isotope": "69Ga", "quadrupole_coupling_size_MHz": 35.7, "highest_NQR_line_MHz": 17.9}, "Ga18": {"Vzz_1e21_V_per_m2": 7.67, "asymmetry": 0.59, "Vzz_axis": "towards a neighbouring O", "isotope": "69Ga", "quadrupole_coupling_size_MHz": 31.7, "highest_NQR_line_MHz": 16.8}, "Ga19": {"Vzz_1e21_V_per_m2": -8.64, "asymmetry": 0.18, "Vzz_axis": "along its bonds to N and O", "isotope": "69Ga", "quadrupole_coupling_size_MHz": 35.7, "highest_NQR_line_MHz": 17.9}, "Ga20": {"Vzz_1e21_V_per_m2": -4.84, "asymmetry": 0.69, "Vzz_axis": "at 15° to its shortest bond (to O)", "isotope": "69Ga", "quadrupole_coupling_size_MHz": 20.0, "highest_NQR_line_MHz": 10.8}, "Ga21": {"Vzz_1e21_V_per_m2": 5.08, "asymmetry": 0.19, "Vzz_axis": "at 79° to its shortest bond (to O)", "isotope": "69Ga", "quadrupole_coupling_size_MHz": 21.0, "highest_NQR_line_MHz": 10.6}, "Ga22": {"Vzz_1e21_V_per_m2": -7.94, "asymmetry": 0.16, "Vzz_axis": "along its bonds to N and O", "isotope": "69Ga", "quadrupole_coupling_size_MHz": 32.8, "highest_NQR_line_MHz": 16.5}, "Ga23": {"Vzz_1e21_V_per_m2": -0.62, "asymmetry": 0.88, "Vzz_axis": "at 16° to its shortest bond (to O)", "isotope": "69Ga", "quadrupole_coupling_size_MHz": 2.55, "highest_NQR_line_MHz": 1.43}, "O1": {"Vzz_1e21_V_per_m2": -9.89, "asymmetry": 0.71, "isotope": "17O", "quadrupole_coupling_size_MHz": 6.12, "highest_NQR_line_MHz": 1.7}, "O2": {"Vzz_1e21_V_per_m2": 5.87, "asymmetry": 0.15, "isotope": "17O", "quadrupole_coupling_size_MHz": 3.64, "highest_NQR_line_MHz": 1.09}, "O3": {"Vzz_1e21_V_per_m2": 5.63, "asymmetry": 0.4, "isotope": "17O", "quadrupole_coupling_size_MHz": 3.49, "highest_NQR_line_MHz": 1.02}, "O4": {"Vzz_1e21_V_per_m2": -10.8, "asymmetry": 0.66, "isotope": "17O", "quadrupole_coupling_size_MHz": 6.67, "highest_NQR_line_MHz": 1.87}, "O5": {"Vzz_1e21_V_per_m2": -6.12, "asymmetry": 0.94, "isotope": "17O", "quadrupole_coupling_size_MHz": 3.79, "highest_NQR_line_MHz": 1.01}, "O6": {"Vzz_1e21_V_per_m2": 4.11, "asymmetry": 0.29, "isotope": "17O", "quadrupole_coupling_size_MHz": 2.55, "highest_NQR_line_MHz": 0.752}, "O7": {"Vzz_1e21_V_per_m2": 4.07, "asymmetry": 0.1, "isotope": "17O", "quadrupole_coupling_size_MHz": 2.52, "highest_NQR_line_MHz": 0.754}, "O8": {"Vzz_1e21_V_per_m2": 5.94, "asymmetry": 0.31, "isotope": "17O", "quadrupole_coupling_size_MHz": 3.68, "highest_NQR_line_MHz": 1.08}, "O9": {"Vzz_1e21_V_per_m2": 5.28, "asymmetry": 0.19, "isotope": "17O", "quadrupole_coupling_size_MHz": 3.27, "highest_NQR_line_MHz": 0.973}, "O10": {"Vzz_1e21_V_per_m2": 6.26, "asymmetry": 0.31, "isotope": "17O", "quadrupole_coupling_size_MHz": 3.88, "highest_NQR_line_MHz": 1.14}, "O11": {"Vzz_1e21_V_per_m2": -10.4, "asymmetry": 0.68, "isotope": "17O", "quadrupole_coupling_size_MHz": 6.43, "highest_NQR_line_MHz": 1.79}, "O12": {"Vzz_1e21_V_per_m2": 4.29, "asymmetry": 0.08, "isotope": "17O", "quadrupole_coupling_size_MHz": 2.66, "highest_NQR_line_MHz": 0.796}, "O13": {"Vzz_1e21_V_per_m2": -9.99, "asymmetry": 0.69, "isotope": "17O", "quadrupole_coupling_size_MHz": 6.19, "highest_NQR_line_MHz": 1.72}, "O14": {"Vzz_1e21_V_per_m2": 6.31, "asymmetry": 0.34, "isotope": "17O", "quadrupole_coupling_size_MHz": 3.91, "highest_NQR_line_MHz": 1.15}, "O15": {"Vzz_1e21_V_per_m2": 4.92, "asymmetry": 0.1, "isotope": "17O", "quadrupole_coupling_size_MHz": 3.05, "highest_NQR_line_MHz": 0.912}, "O16": {"Vzz_1e21_V_per_m2": -10.2, "asymmetry": 0.71, "isotope": "17O", "quadrupole_coupling_size_MHz": 6.33, "highest_NQR_line_MHz": 1.75}, "O17": {"Vzz_1e21_V_per_m2": 5.2, "asymmetry": 0.31, "isotope": "17O", "quadrupole_coupling_size_MHz": 3.22, "highest_NQR_line_MHz": 0.949}, "O18": {"Vzz_1e21_V_per_m2": 4.11, "asymmetry": 0.5, "isotope": "17O", "quadrupole_coupling_size_MHz": 2.55, "highest_NQR_line_MHz": 0.731}, "O19": {"Vzz_1e21_V_per_m2": 5.21, "asymmetry": 0.44, "isotope": "17O", "quadrupole_coupling_size_MHz": 3.22, "highest_NQR_line_MHz": 0.934}, "O20": {"Vzz_1e21_V_per_m2": 5.47, "asymmetry": 0.38, "isotope": "17O", "quadrupole_coupling_size_MHz": 3.38, "highest_NQR_line_MHz": 0.989}, "O21": {"Vzz_1e21_V_per_m2": 6.59, "asymmetry": 0.3, "isotope": "17O", "quadrupole_coupling_size_MHz": 4.08, "highest_NQR_line_MHz": 1.2}, "O22": {"Vzz_1e21_V_per_m2": 6.62, "asymmetry": 0.28, "isotope": "17O", "quadrupole_coupling_size_MHz": 4.1, "highest_NQR_line_MHz": 1.21}, "O23": {"Vzz_1e21_V_per_m2": 4.63, "asymmetry": 0.16, "isotope": "17O", "quadrupole_coupling_size_MHz": 2.86, "highest_NQR_line_MHz": 0.855}, "O24": {"Vzz_1e21_V_per_m2": 5.74, "asymmetry": 0.33, "isotope": "17O", "quadrupole_coupling_size_MHz": 3.55, "highest_NQR_line_MHz": 1.04}, "O25": {"Vzz_1e21_V_per_m2": -10.1, "asymmetry": 0.73, "isotope": "17O", "quadrupole_coupling_size_MHz": 6.27, "highest_NQR_line_MHz": 1.74}, "O26": {"Vzz_1e21_V_per_m2": 7.29, "asymmetry": 0.16, "isotope": "17O", "quadrupole_coupling_size_MHz": 4.52, "highest_NQR_line_MHz": 1.35}, "O27": {"Vzz_1e21_V_per_m2": 5.93, "asymmetry": 0.16, "isotope": "17O", "quadrupole_coupling_size_MHz": 3.67, "highest_NQR_line_MHz": 1.1}, "N1": {"Vzz_1e21_V_per_m2": 3.13, "asymmetry": 0.64, "isotope": "14N", "quadrupole_coupling_size_MHz": 1.55, "highest_NQR_line_MHz": 1.41}, "N2": {"Vzz_1e21_V_per_m2": 4.16, "asymmetry": 0.4, "isotope": "14N", "quadrupole_coupling_size_MHz": 2.06, "highest_NQR_line_MHz": 1.75}, "N3": {"Vzz_1e21_V_per_m2": 2.3, "asymmetry": 0.24, "isotope": "14N", "quadrupole_coupling_size_MHz": 1.14, "highest_NQR_line_MHz": 0.921}, "N4": {"Vzz_1e21_V_per_m2": 2.41, "asymmetry": 0.09, "isotope": "14N", "quadrupole_coupling_size_MHz": 1.19, "highest_NQR_line_MHz": 0.919}, "N5": {"Vzz_1e21_V_per_m2": 2.33, "asymmetry": 0.14, "isotope": "14N", "quadrupole_coupling_size_MHz": 1.15, "highest_NQR_line_MHz": 0.907}}}, "structure": {"cell": {"a": 5.839, "b": 5.844, "c": 19.328, "alpha": 81.85, "beta": 82.25, "gamma": 60.54}, "sites": [["Ga", "1a", 0, 0, 0], ["Ga", "1a", -0.0018, 0.4653, 0.0952], ["Ga", "1a", 0.0207, 0.4673, 0.5949], ["Ga", "1a", 0.0227, 0.9689, 0.5958], ["Ga", "1a", 0.1503, 0.1083, 0.7293], ["Ga", "1a", 0.2293, 0.1891, 0.445], ["Ga", "1a", 0.2593, 0.7222, 0.3456], ["Ga", "1a", 0.2604, 0.7155, 0.8485], ["Ga", "1a", 0.2692, 0.2385, 0.2572], ["Ga", "1a", 0.3805, 0.3048, 0.9654], ["Ga", "1a", 0.4899, 0.4445, 0.6968], ["Ga", "1a", 0.496, 0.4615, 0.0919], ["Ga", "1a", 0.4978, 0.9711, 0.0945], ["Ga", "1a", 0.5055, 0.9758, 0.597], ["Ga", "1a", 0.5192, 0.5084, 0.5071], ["Ga", "1a", 0.6283, 0.5954, 0.2251], ["Ga", "1a", 0.7354, 0.6796, 0.9376], ["Ga", "1a", 0.7533, 0.7159, 0.3429], ["Ga", "1a", 0.7587, 0.2227, 0.3461], ["Ga", "1a", 0.7598, 0.2131, 0.8466], ["Ga", "1a", 0.7837, 0.7469, 0.7548], ["Ga", "1a", 0.8919, 0.8405, 0.4742], ["Ga", "1a", 0.9719, 0.9363, 0.1892], ["O", "1a", 0.0603, 0.0178, 0.9047], ["O", "1a", 0.0597, 0.0239, 0.4084], ["O", "1a", 0.0611, 0.5563, 0.4058], ["O", "1a", 0.0905, 0.5324, 0.9136], ["O", "1a", 0.177, 0.6444, 0.0408], ["O", "1a", 0.1775, 0.1596, 0.0371], ["O", "1a", 0.302, 0.2826, 0.1547], ["O", "1a", 0.3171, 0.8058, 0.6611], ["O", "1a", 0.3219, 0.2774, 0.6625], ["O", "1a", 0.3357, 0.7665, 0.1555], ["O", "1a", 0.433, 0.8931, 0.7851], ["O", "1a", 0.4425, 0.4082, 0.2872], ["O", "1a", 0.4534, 0.4118, 0.7918], ["O", "1a", 0.5636, 0.5141, 0.9089], ["O", "1a", 0.5663, 0.5275, 0.4076], ["O", "1a", 0.583, 0.029, 0.9075], ["O", "1a", 0.5999, 0.0204, 0.4077], ["O", "1a", 0.6815, 0.6494, 0.0408], ["O", "1a", 0.6992, 0.6696, 0.5361], ["O", "1a", 0.7006, 0.1434, 0.537], ["O", "1a", 0.7992, 0.3005, 0.157], ["O", "1a", 0.8039, 0.7701, 0.1566], ["O", "1a", 0.8164, 0.7921, 0.6542], ["O", "1a", 0.848, 0.2752, 0.6586], ["O", "1a", 0.9337, 0.3931, 0.7836], ["O", "1a", 0.9391, 0.9038, 0.2881], ["O", "1a", 0.9578, 0.9129, 0.7849], ["N", "1a", 0.1641, 0.6742, 0.5386], ["N", "1a", 0.1979, 0.1568, 0.5427], ["N", "1a", 0.4472, 0.8796, 0.2871], ["N", "1a", 0.6424, 0.1693, 0.0359], ["N", "1a", 0.9123, 0.4132, 0.2873]], "relaxed_in": "r²SCAN", "starting_structure": "a calculated one from the Alexandria database"}, "ground_state": {"method": "r²SCAN", "program": "dft", "energy_above_hull_meV_per_atom": 68, "magnetic_order": "none"}, "notes_on_the_results": {"notes": ["By Löwdin's projections, Ga10's p orbital along the axis of Vzz holds 0.47 electrons, and the two across it 0.40 each on average; Ga6's p orbital along the axis of Vzz holds 0.46 electrons, and the two across it 0.38 each on average; Ga9's p orbital along the axis of Vzz holds 0.50 electrons, and the two across it 0.41 each on average. These counts move charge from anions to cations, so they compare only between sites with like neighbours, and to about 0.03 electron. In our tests an imbalance of under 0.2 electron followed the gradient poorly.", "Where the asymmetry is near 1, Vzz's sign and axis say little."]}, "run_times": {"this_property": ["r²SCAN single point with electric field gradients (55 atoms, 84 k-points): 2.6 min on 16 vCPUs (Intel Xeon).", "r²SCAN single point (55 atoms, 84 k-points): 3.3 min on 16 vCPUs (Intel Xeon).", "Together these used 94 vCPU-minutes."]}}